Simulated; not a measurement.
{"formula": "Ba2V4Te3O18", "space_group": "C2/c", "property": "relaxed structure and ground state", "method": {"name": "r²SCAN+D4", "program": "dft", "in_general": "The crystal is relaxed with density functional theory in a plane-wave PAW code, using r²SCAN+D4, with spin. That is r²SCAN, a meta-GGA functional, with the D4 correction for dispersion forces. DFT starts from a learned potential's guess (PET-MAD or PET-OMat) where that lies near the starting structure, and from the starting structure too where the guess goes far. A few collinear magnetic orders are tried wherever a moment survives, and the relaxation keeps the starting symmetry unless such an order lowers it. All this is at 0 K, for perfectly ordered crystals, without zero-point energy, spin–orbit coupling or a Hubbard U. D4 adds an attraction between pairs of atoms, whose strength goes by their elements, their numbers of neighbours and their estimated charges, and a term for triples. For many elements the pairs' strength can change abruptly with the number of neighbours, which put steps of up to 40 meV per atom in the energies of their measured crystals as we scaled the cells. Such steps turned up with Be, Na, Mg, K, Ca, Cr, Mn, Fe, Co, Ni, Rb, Sr, Tc, Ru, Pd, In, Sn, Cs, Ba, Eu, Re, Os, Tl and Pb, though seldom with some of them. Smaller ones, of up to about 7 meV per atom, also turned up with some of the other elements, most often Mo and W."}, "notes": ["The dispersion term of r²SCAN+D4 can change abruptly with an atom's number of neighbours. As we scaled measured crystals' cells, this put steps of up to 10 meV per atom in the energies of some with Ba. We didn't check this crystal or its elements' references for such a step. One could make its cell and energy wrong."], "values": {"volume_Å3_per_atom": 14.95, "density_g_per_cm3": 4.73, "formation_energy_eV_per_atom": -2.296, "band_gap_eV": 3.18, "least_direct_gap_eV": 3.22, "magnetic_order": "none"}, "structure": {"cell": {"a": 19.777, "b": 5.598, "c": 14.767, "beta": 98.99}, "sites": [["Ba", "8f", 0.1646, 0.0702, 0.2931], ["V", "8f", 0.0172, 0.098, 0.101], ["V", "8f", 0.2257, 0.0196, 0.0867], ["Te", "4e", 0, 0.6255, 0.25], ["Te", "8f", 0.11, 0.4046, 0.9689], ["O", "8f", 0.0251, 0.1864, 0.9821], ["O", "8f", 0.0446, 0.1495, 0.6849], ["O", "8f", 0.0542, 0.216, 0.3752], ["O", "8f", 0.0797, 0.2782, 0.1483], ["O", "8f", 0.0912, 0.3228, 0.8433], ["O", "8f", 0.1664, 0.1235, 0.987], ["O", "8f", 0.1943, 0.1967, 0.6418], ["O", "8f", 0.1947, 0.416, 0.438], ["O", "8f", 0.2377, 0.2435, 0.1599]], "relaxed_in": "r²SCAN+D4", "starting_structure": "a measured one from the Crystallography Open Database", "before_relaxation": {"space_group": "C2/c", "cell": {"a": 19.81, "b": 5.619, "c": 14.817, "beta": 98.87}, "sites": [["Ba", "8f", 0.164, 0.0646, 0.2953], ["V", "8f", 0.0176, 0.0934, 0.1012], ["V", "8f", 0.2258, 0.0166, 0.0868], ["Te", "4e", 0, 0.6253, 0.25], ["Te", "8f", 0.1101, 0.3997, 0.9691], ["O", "8f", 0.0253, 0.1855, 0.9816], ["O", "8f", 0.0456, 0.155, 0.6861], ["O", "8f", 0.0528, 0.2106, 0.3734], ["O", "8f", 0.0802, 0.2718, 0.1486], ["O", "8f", 0.0906, 0.3262, 0.8438], ["O", "8f", 0.1667, 0.1241, 0.9864], ["O", "8f", 0.1944, 0.2002, 0.6409], ["O", "8f", 0.1944, 0.4144, 0.4371], ["O", "8f", 0.237, 0.2387, 0.1606]]}}, "measured": ["Measured at an unlisted temperature: a = 19.810 Å, b = 5.619 Å, c = 14.817 Å and β = 98.87° (Liang et al., Journal of Solid State Chemistry, 2017; COD 1560485). The relaxed volume is 0.9% smaller. In the measured cell, the relaxed fractional coordinates put every atom within 0.05 Å of its measured place."], "notes_on_the_results": {"notes": ["Relaxed Ba₂V₄Te₃O₁₈: space group C2/c, 54 atoms in the primitive cell, 14.95 Å³ per atom, 4.73 g/cm³", "Neighbours: Ba has 10 O at 2.67 to 3.09 Å. V1 has 5 O at 1.65 to 2.10 Å [VO₅ square pyramid]. V2 has 4 O at 1.63 to 1.83 Å [VO₄ tetrahedron, uneven bonds, angles 105 to 115°]. Te1 and Te2 have 4 O at 1.89 to 2.11 Å. O1 has 2 V at 1.85 and 2.10 Å and 1 Te at 2.11 Å. O2, O6 and O8 have 1 V at 1.77 to 1.88 Å, 1 Te at 1.89 to 2.06 Å (V–O–Te 131 to 136°) and 1 Ba at 2.88 to 3.06 Å. O3 and O4 have 1 V at 1.65 to 1.66 Å and 1 Ba at 2.76 to 2.78 Å. O5 has 2 Te at 1.89 and 2.11 Å (129° apart) and 1 Ba at 2.80 Å. O7 and O9 have 1 V at 1.63 to 1.65 Å and 2 Ba at 2.67 to 3.09 Å. The shortest V–V distance is 3.15 Å and Ba–V 3.46 Å.", "DFT ends in this structure both from the starting structure and from a learned potential's guess.", "Formation energy: −2.296 eV per atom, from bcc Ba (space group Im-3m), bcc V (space group Im-3m), trigonal Te (space group P3_121) and O₂ molecules.", "Magnetism: no moments survive from a start with parallel spins.", "Band gap (r²SCAN+D4): 3.18 eV, indirect, from the zone-boundary point k = (0.5, 0.5, 0) to a point near k = (0, 0.13, 0). The least direct gap is 3.22 eV, at the zone-boundary point k = (0.5, 0.5, 0). Here k is in the reciprocal axes of the conventional cell."]}, "run_times": {"this_calculation": ["The learned potential PET-OMat, first guess at the structure, which DFT may not use (54 atoms): 11 s on 4 vCPUs (Intel Xeon).", "r²SCAN+D4 single point, 3 runs (54 atoms): from 17 s (15 k-points, spin-polarised) to 86 s (60 k-points) on 16 vCPUs, summing to 2.2 min.", "r²SCAN+D4 relaxation, 2 runs (54 atoms): 22 s (10 k-points, 8 steps) and 32 s (15 k-points, 13 steps) on 16 vCPUs (AMD EPYC).", "r²SCAN+D4 single point with band energies, 2 runs (54 atoms, 15 k-points): 25 s (bands at 38 k-points) and 27 s (bands at 40 k-points) on 16 vCPUs (AMD EPYC).", "Together these used 65 vCPU-minutes."]}}